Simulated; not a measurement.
{"formula": "TiNbMnCo", "space_group": "F-43m", "property": "magnetocrystalline anisotropy and orbital moments", "method": {"name": "r²SCAN with spin–orbit coupling, by second variation with a local stand-in for r²SCAN's exchange–correlation kernel in the spins' response", "program": "dft", "known_error": "We haven't tested its orbital moments against measurements."}, "notes": ["Orbital moments are means over a site's atoms, within atomic spheres, in second variation, and positive where parallel to the atom's spin.", "The finest k-mesh has 729 points, with 43 empty bands and a smearing of 0.1 eV.", "The remaining notes are on the crystal's structure and ground state.", "r²SCAN puts the magnetic metals Cr, Fe and Co too low in energy beside many of their compounds, so one that has been made can seem unstable, most of all where that element is among its competing phases.", "r²SCAN can give a metal moments that are too large, or that the real one lacks, and can choose the wrong order."], "values": {"anisotropy_constant_MJ_per_m3": null, "spin_magnetisation_T": 0.24, "orbital_moments_μB": {"spins along a": {"Ti": -0.008, "Mn": -0.004, "Co": 0.045}}}, "structure": {"cell": {"a": 6.036}, "sites": [["Ti", "4a", 0, 0, 0], ["Nb", "4b", 0.5, 0.5, 0.5], ["Mn", "4c", 0.25, 0.25, 0.25], ["Co", "4d", 0.75, 0.75, 0.75]], "relaxed_in": "r²SCAN", "starting_structure": "a calculated one from the Alexandria database"}, "ground_state": {"method": "r²SCAN", "program": "dft", "energy_above_hull_meV_per_atom": 75, "magnetic_order": "ferromagnetic"}, "notes_on_the_results": {"notes": ["Spin–orbit coupling is added to the collinear state by second variation. In r²SCAN the spin moments within atomic spheres are Ti −0.13, Nb −0.05, Mn 0.17, Co 1.39 μB.", "The crystal and its order are cubic, so to second order in the coupling no direction is favoured. The fourth-order constant that is left isn't calculated. In a metal it is usually some hundredths of a MJ/m³, but can be much more where an atom has a large orbital moment."]}, "run_times": {"this_property": ["r²SCAN single point with force-theorem magnetic anisotropy (4 atoms, 9×9×9 k-mesh, spin-polarised): 48 s on 4 vCPUs (Intel Xeon)."]}}